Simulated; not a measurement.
{"material": "amorphous Al₀.₇Ta₀.₃O₁.₈ on Si₃Ge", "family": "amorphous insulators on silicon, germanium and other cubic channels", "design": {"channel": "Si3Ge", "host": "Al", "guest": "Ta", "share": 0.3, "nitrogen": 0}, "what": "one periodic stack of amorphous Al₀.₇Ta₀.₃O₁.₈ and Si₃Ge(001), with two interfaces", "formula": "Al32Ta14Ge24O99Si64", "method": "A stack is periodic, with two abrupt interfaces on Si₃Ge(001), and has no native oxide, interlayer, hydrogen or fixed charge. The insulator has just enough extra anions to take the electrons of the faces' cut bonds. The channel is an unstrained, ordered cell of eight atoms, and not a random alloy. The insulator was melted and quenched between the faces by the learned potential PET-MAD, with every mass set to 25 u, under restraints that keep the channel whole, its back bonds free of anions, the anions apart and the film unpolarised. Then r²SCAN relaxed it for up to about eight steps at one k-point, with the channel's inner planes held, and lined up the two sides by the potentials at their atoms. The insulator's edges are medians over 6 cells of the glass alone, which PET-MAD quenched and r²SCAN relaxed. They are from PBE0 with 1/ε∞ of exact exchange, in one snapshot of PET-MAD's zero-point and 300 K vibrations. The channel's edges are HSE06's at r²SCAN's lattice, with the valence edge raised as spin–orbit coupling raises r²SCAN's. The code is our DFT code, but for the channel's lattice and spin–orbit shift and the glass's ε∞, which are VASP's.", "check_against_measurements": {"summary": "This method failed its check, against internal photoemission from one group on 12 channels and photoemission from seven groups on silicon. Between channels, a change in the insulator's conduction edge over the channel's valence edge was 0.68 eV off (root mean square), where 0.5 was allowed and predicting no change gives 0.70. A change of insulator was 0.69 eV off for electrons, against 0.64, and 0.87 for holes, against 0.92. Without silica, both were about twice as far off as predicting no change. Against internal photoemission, the conduction edges of insulators other than silica lay 0.5 eV too low on silicon, on average, and 0.5 eV too high on germanium. Barriers for holes were 0.7 eV too high on average, and Al₂O₃'s and HfO₂'s on silicon 0.9 to 2.3 eV too high. Nine of the alloy channels weren't compared, SiGe among them. The channel's gap, which the barrier for electrons subtracts, is unchecked, as are the density, the permittivity and the bonds.", "properties": {}}, "caveats": ["The potential feels no long-range field, and it sets where the ions near the interface end up, and so the interface's dipole. Melting eight pairs again in r²SCAN moved their mean barriers by up to 0.7 eV, and the standard errors leave that out.", "A stack has a gap if r²SCAN gives it over 0.3 eV at its one k-point. The others are averaged in, and the mean is unsound if they are the majority.", "By our own rule, a cell is partly crystallised if its cations' strongest Bragg peak is over half a perfect crystal's. Glassy ones have 0.15 to 0.4 of it, and some lie between.", "The hybrid's gaps of these glasses can miss those of real films by about 2 eV either way. Silica's is 9.9 eV against a measured 8.9 (Afanas'ev and Stesmans, 2000)."], "against_photoemission": "This very pair wasn't compared. In the check's Al₂O₃ on Si, the insulator's conduction edge over the channel's valence edge is 1.37 eV below the median of 4 series of measurements (whose values span 0.6 eV), and the barrier for holes is 1.87 eV above the median of 6 series of measurements (whose values span 1.0 eV). This design may miss by another amount.", "this_stack": {"electron_barrier_ev": null, "hole_barrier_ev": null, "r2scan_gap_at_one_k_point_ev": 0.219}, "mean_of_all_stacks": {"electron_barrier_ev": null, "hole_barrier_ev": null, "percent_with_a_gap": 90.0}, "partly_crystallised": false, "strongest_bragg_peak_of_the_cations": 0.19, "mean_atom_of_the_channel_faces": {"bonds_to_insulator_anions": 2.125, "bonds_to_insulator_cations": 0.0, "bonds_along_the_face": 0.0, "share_with_under_four_bonds": 0.0}, "largest_force_left_ev_angstrom": 0.218, "quench_ps": 13.8, "structure_from_learned_potential": {"lattice_angstrom": [[10.99, 0.0, 0.0], [0.0, 10.99, 0.0], [0.0, 0.0, 31.235]], "sites_fractional": [["Si", 0.0382, 0.0145, 0.4261], ["Si", 0.2311, 0.2168, 0.4435], ["Si", 0.0123, 0.5394, 0.4415], ["Si", 0.2394, 0.7042, 0.4672], ["Si", 0.5184, 0.0336, 0.4502], ["Si", 0.7413, 0.2233, 0.4422], ["Si", 0.5341, 0.5194, 0.4451], ["Si", 0.7325, 0.7305, 0.4441], ["Ge", 0.1253, 0.3786, 0.4035], ["Si", 0.3805, 0.1277, 0.3989], ["Ge", 0.1519, 0.8558, 0.3955], ["Si", 0.3754, 0.6325, 0.4053], ["Ge", 0.6315, 0.3727, 0.4], ["Si", 0.881, 0.1281, 0.394], ["Ge", 0.6145, 0.8767, 0.4039], ["Si", 0.8759, 0.6379, 0.3957], ["Si", 0.0033, 0.2576, 0.3529], ["Ge", 0.258, 0.0019, 0.3518], ["Si", 0.0042, 0.7559, 0.3514], ["Ge", 0.2551, 0.504, 0.3563], ["Si", 0.502, 0.2529, 0.3537], ["Ge", 0.7475, 0.997, 0.3539], ["Si", 0.4951, 0.7502, 0.3557], ["Ge", 0.7534, 0.5013, 0.353], ["Si", 0.1236, 0.1264, 0.3079], ["Si", 0.3764, 0.3736, 0.3079], ["Si", 0.1236, 0.6264, 0.3079], ["Si", 0.3764, 0.8736, 0.3079], ["Si", 0.6236, 0.1264, 0.3079], ["Si", 0.8764, 0.3736, 0.3079], ["Si", 0.6236, 0.6264, 0.3079], ["Si", 0.8764, 0.8736, 0.3079], ["Si", 0.9986, 0.0014, 0.2649], ["Si", 0.2514, 0.2486, 0.2649], ["Si", 0.9986, 0.5014, 0.2649], ["Si", 0.2514, 0.7486, 0.2649], ["Si", 0.4986, 0.0014, 0.2649], ["Si", 0.7514, 0.2486, 0.2649], ["Si", 0.4986, 0.5014, 0.2649], ["Si", 0.7514, 0.7486, 0.2649], ["Ge", 0.1236, 0.3736, 0.2209], ["Si", 0.3764, 0.1264, 0.2209], ["Ge", 0.1236, 0.8736, 0.2209], ["Si", 0.3764, 0.6264, 0.2209], ["Ge", 0.6236, 0.3736, 0.2209], ["Si", 0.8764, 0.1264, 0.2209], ["Ge", 0.6236, 0.8736, 0.2209], ["Si", 0.8764, 0.6264, 0.2209], ["Si", 0.9986, 0.2486, 0.1759], ["Ge", 0.2514, 0.0014, 0.1759], ["Si", 0.9986, 0.7486, 0.1759], ["Ge", 0.2514, 0.5014, 0.1759], ["Si", 0.4986, 0.2486, 0.1759], ["Ge", 0.7514, 0.0014, 0.1759], ["Si", 0.4986, 0.7486, 0.1759], ["Ge", 0.7514, 0.5014, 0.1759], ["Si", 0.1236, 0.1264, 0.1319], ["Si", 0.3764, 0.3736, 0.1319], ["Si", 0.1236, 0.6264, 0.1319], ["Si", 0.3764, 0.8736, 0.1319], ["Si", 0.6236, 0.1264, 0.1319], ["Si", 0.8764, 0.3736, 0.1319], ["Si", 0.6236, 0.6264, 0.1319], ["Si", 0.8764, 0.8736, 0.1319], ["Si", 1.0, 0.0006, 0.0882], ["Si", 0.2532, 0.2474, 0.0891], ["Si", 0.9968, 0.5012, 0.0899], ["Si", 0.2483, 0.7574, 0.0883], ["Si", 0.4911, 0.0091, 0.0879], ["Si", 0.7468, 0.2517, 0.0885], ["Si", 0.4971, 0.5013, 0.0891], ["Si", 0.7522, 0.749, 0.0911], ["Ge", 0.1203, 0.37, 0.0481], ["Si", 0.3791, 0.1412, 0.0406], ["Ge", 0.1259, 0.8816, 0.0412], ["Si", 0.3811, 0.638, 0.0473], ["Ge", 0.6072, 0.3626, 0.044], ["Si", 0.879, 0.133, 0.0463], ["Ge", 0.6207, 0.8741, 0.0507], ["Si", 0.881, 0.6332, 0.0472], ["Si", 0.009, 0.2428, 0.0016], ["Ge", 0.2262, 0.0386, 0.9953], ["Si", 0.0199, 0.732, 0.001], ["Ge", 0.2382, 0.5179, 0.0094], ["Si", 0.5281, 0.221, 0.9854], ["Ge", 0.7722, 0.9754, 0.0081], ["Si", 0.52, 0.7433, 0.0034], ["Ge", 0.7245, 0.5237, 0.0107], ["O", 0.2878, 0.2317, 0.4909], ["Al", 0.2905, 0.1486, 0.5373], ["Al", 0.2033, 0.0584, 0.8929], ["O", 0.7431, 0.46, 0.7989], ["Al", 0.5429, 0.0519, 0.5533], ["O", 0.5272, 0.4131, 0.7678], ["O", 0.9176, 0.2632, 0.8073], ["O", 0.5374, 0.0859, 0.8883], ["O", 0.1053, 0.1413, 0.7723], ["O", 0.4667, 0.7338, 0.6368], ["O", 0.7535, 0.7095, 0.9254], ["O", 0.1119, 0.5603, 0.7058], ["O", 0.2625, 0.0398, 0.7213], ["O", 0.4788, 0.3485, 0.862], ["Al", 0.9803, 0.6712, 0.8262], ["O", 0.626, 0.0734, 0.7456], ["Ta", 0.7853, 0.3145, 0.9287], ["O", 0.5537, 0.3279, 0.6228], ["Ta", 0.6637, 0.2103, 0.6363], ["O", 0.9304, 0.493, 0.4846], ["O", 0.9705, 0.9444, 0.467], ["O", 0.602, 0.2403, 0.8082], ["Al", 0.4126, 0.2285, 0.6205], ["O", 0.4593, 0.0269, 0.8046], ["O", 0.7864, 0.2572, 0.4903], ["O", 0.3058, 0.6144, 0.4998], ["O", 0.8829, 0.8633, 0.9913], ["O", 0.3245, 0.2269, 0.8008], ["Al", 0.6726, 0.5724, 0.9148], ["O", 0.9089, 0.2913, 0.5591], ["Al", 0.2544, 0.1798, 0.7497], ["O", 0.9536, 0.4231, 0.7531], ["O", 0.2485, 0.7602, 0.5901], ["O", 0.1391, 0.6768, 0.8377], ["O", 0.8484, 0.0304, 0.5393], ["O", 0.4893, 0.583, 0.8131], ["O", 0.8423, 0.2044, 0.8892], ["Al", 0.5736, 0.7683, 0.5931], ["Ta", 0.6025, 0.4505, 0.8303], ["Al", 0.1723, 0.1044, 0.6081], ["O", 0.0472, 0.902, 0.7397], ["Al", 0.2063, 0.8934, 0.7317], ["O", 0.4416, 0.684, 0.728], ["Ta", 0.8636, 0.6723, 0.639], ["O", 0.4151, 0.1971, 0.723], ["O", 0.099, 0.1731, 0.8711], ["Al", 0.0484, 0.2938, 0.7653], ["O", 0.524, 0.1189, 0.6527], ["O", 0.0853, 0.3991, 0.6346], ["O", 0.3823, 0.7731, 0.8544], ["O", 0.3172, 0.1681, 0.8769], ["O", 0.6514, 0.6162, 0.8586], ["Al", 0.2417, 0.8022, 0.8298], ["Al", 0.392, 0.0624, 0.6854], ["Ta", 0.4026, 0.5457, 0.7576], ["O", 0.922, 0.7852, 0.859], ["O", 0.4923, 0.6549, 0.5632], ["O", 0.101, 0.6443, 0.4615], ["O", 0.7569, 0.4838, 0.9554], ["O", 0.6399, 0.6213, 0.4576], ["O", 0.1661, 0.926, 0.8589], ["Al", 0.9268, 0.4096, 0.6364], ["Al", 0.3651, 0.6363, 0.6009], ["O", 0.6762, 0.1562, 0.5748], ["O", 0.5848, 0.8219, 0.7874], ["O", 0.604, 0.857, 0.8804], ["Ta", 0.3885, 0.4223, 0.9146], ["Al", 0.8914, 0.4184, 0.8057], ["O", 0.2602, 0.5468, 0.7866], ["O", 0.2583, 0.0032, 0.9414], ["O", 0.5076, 0.5384, 0.9187], ["O", 0.9114, 0.1365, 0.7218], ["Ta", 0.5642, 0.2499, 0.7455], ["O", 0.041, 0.088, 0.6365], ["O", 0.2301, 0.8307, 0.4944], ["O", 0.1045, 0.4616, 0.5523], ["O", 0.123, 0.1151, 0.4513], ["O", 0.4646, 0.9243, 0.7078], ["O", 0.5275, 0.0734, 0.9747], ["O", 0.0039, 0.7343, 0.9479], ["Ta", 0.2143, 0.4379, 0.6806], ["Ta", 0.5425, 0.7495, 0.8387], ["Ta", 0.5643, 0.9588, 0.9293], ["O", 0.4436, 0.2961, 0.9511], ["O", 0.4283, 0.1608, 0.5681], ["Al", 0.7663, 0.0519, 0.7198], ["O", 0.5696, 0.9162, 0.5775], ["O", 0.9774, 0.5169, 0.8384], ["O", 0.4895, 0.8265, 0.9608], ["Ta", 0.9029, 0.8876, 0.5152], ["O", 0.9541, 0.9719, 0.907], ["O", 0.9272, 0.3109, 0.9651], ["O", 0.8811, 0.5218, 0.6754], ["O", 0.8275, 0.938, 0.7522], ["O", 0.3052, 0.1072, 0.6405], ["Al", 0.9171, 0.1367, 0.663], ["O", 0.7275, 0.7301, 0.6104], ["O", 0.1284, 0.3604, 0.8094], ["O", 0.2471, 0.8122, 0.6832], ["O", 0.2807, 0.4815, 0.9561], ["O", 0.4826, 0.0266, 0.501], ["Al", 0.2163, 0.2696, 0.8443], ["O", 0.251, 0.4223, 0.8716], ["Al", 0.4116, 0.7825, 0.686], ["O", 0.6703, 0.2403, 0.9626], ["O", 0.614, 0.6341, 0.992], ["O", 0.169, 0.3074, 0.7226], ["Al", 0.9647, 0.558, 0.7254], ["O", 0.3375, 0.49, 0.573], ["Ta", 0.9465, 0.4469, 0.5417], ["O", 0.6403, 0.1184, 0.4522], ["Al", 0.1913, 0.8551, 0.5473], ["O", 0.2684, 0.836, 0.7774], ["Al", 0.9489, 0.1659, 0.8498], ["O", 0.0195, 0.7287, 0.6305], ["O", 0.8813, 0.5202, 0.5948], ["Al", 0.2126, 0.3913, 0.589], ["O", 0.9423, 0.6768, 0.7686], ["O", 0.7691, 0.0621, 0.6636], ["Al", 0.4195, 0.5455, 0.5275], ["Al", 0.9125, 0.8125, 0.7386], ["O", 0.502, 0.461, 0.4916], ["O", 0.3055, 0.3452, 0.6368], ["Al", 0.1607, 0.5087, 0.8306], ["O", 0.9464, 0.0255, 0.8202], ["Al", 0.9811, 0.0394, 0.7632], ["O", 0.7885, 0.7755, 0.4922], ["O", 0.8532, 0.7436, 0.6932], ["O", 0.2622, 0.5901, 0.6447], ["O", 0.1973, 0.2355, 0.5742], ["O", 0.1084, 0.1497, 0.9823], ["Ta", 0.4639, 0.1628, 0.8398], ["Al", 0.8024, 0.183, 0.5385], ["O", 0.1224, 0.6255, 0.0037], ["O", 0.6691, 0.2742, 0.7013], ["Al", 0.0039, 0.9228, 0.8573], ["O", 0.2137, 0.013, 0.5606], ["O", 0.7284, 0.9592, 0.948], ["O", 0.0276, 0.8298, 0.5486], ["O", 0.7052, 0.4153, 0.8848], ["Ta", 0.8724, 0.8281, 0.9283], ["Al", 0.5258, 0.949, 0.7609], ["O", 0.8452, 0.274, 0.6425], ["O", 0.3647, 0.4484, 0.7101], ["Al", 0.1765, 0.7273, 0.6403]]}, "structure_after_r2scan": {"lattice_angstrom": [[10.99, 0.0, 0.0], [0.0, 10.99, 0.0], [0.0, 0.0, 31.235]], "sites_fractional": [["Si", 0.0425, 0.0077, 0.4224], ["Si", 0.2362, 0.2103, 0.4416], ["Si", 0.0114, 0.534, 0.435], ["Si", 0.2447, 0.6763, 0.4622], ["Si", 0.5348, 0.0349, 0.4471], ["Si", 0.7561, 0.2272, 0.4424], ["Si", 0.5365, 0.5118, 0.4414], ["Si", 0.7353, 0.7226, 0.4385], ["Ge", 0.1291, 0.3729, 0.4025], ["Si", 0.3889, 0.1269, 0.3981], ["Ge", 0.16, 0.8528, 0.3937], ["Si", 0.3806, 0.625, 0.4038], ["Ge", 0.6397, 0.3691, 0.3986], ["Si", 0.8867, 0.1261, 0.3938], ["Ge", 0.6218, 0.8765, 0.4021], ["Si", 0.8796, 0.6375, 0.3908], ["Si", 0.0047, 0.2568, 0.352], ["Ge", 0.2601, 0.0053, 0.3504], ["Si", 0.0082, 0.7602, 0.3495], ["Ge", 0.2558, 0.5028, 0.3551], ["Si", 0.505, 0.2524, 0.3527], ["Ge", 0.7498, 0.9996, 0.3529], ["Si", 0.4955, 0.7508, 0.3551], ["Ge", 0.7545, 0.5016, 0.3509], ["Si", 0.1236, 0.1264, 0.3079], ["Si", 0.3764, 0.3736, 0.3079], ["Si", 0.1236, 0.6264, 0.3079], ["Si", 0.3764, 0.8736, 0.3079], ["Si", 0.6236, 0.1264, 0.3079], ["Si", 0.8764, 0.3736, 0.3079], ["Si", 0.6236, 0.6264, 0.3079], ["Si", 0.8764, 0.8736, 0.3079], ["Si", 0.9986, 0.0014, 0.2649], ["Si", 0.2514, 0.2486, 0.2649], ["Si", 0.9986, 0.5014, 0.2649], ["Si", 0.2514, 0.7486, 0.2649], ["Si", 0.4986, 0.0014, 0.2649], ["Si", 0.7514, 0.2486, 0.2649], ["Si", 0.4986, 0.5014, 0.2649], ["Si", 0.7514, 0.7486, 0.2649], ["Ge", 0.1236, 0.3736, 0.2209], ["Si", 0.3764, 0.1264, 0.2209], ["Ge", 0.1236, 0.8736, 0.2209], ["Si", 0.3764, 0.6264, 0.2209], ["Ge", 0.6236, 0.3736, 0.2209], ["Si", 0.8764, 0.1264, 0.2209], ["Ge", 0.6236, 0.8736, 0.2209], ["Si", 0.8764, 0.6264, 0.2209], ["Si", 0.9986, 0.2486, 0.1759], ["Ge", 0.2514, 0.0014, 0.1759], ["Si", 0.9986, 0.7486, 0.1759], ["Ge", 0.2514, 0.5014, 0.1759], ["Si", 0.4986, 0.2486, 0.1759], ["Ge", 0.7514, 0.0014, 0.1759], ["Si", 0.4986, 0.7486, 0.1759], ["Ge", 0.7514, 0.5014, 0.1759], ["Si", 0.1236, 0.1264, 0.1319], ["Si", 0.3764, 0.3736, 0.1319], ["Si", 0.1236, 0.6264, 0.1319], ["Si", 0.3764, 0.8736, 0.1319], ["Si", 0.6236, 0.1264, 0.1319], ["Si", 0.8764, 0.3736, 0.1319], ["Si", 0.6236, 0.6264, 0.1319], ["Si", 0.8764, 0.8736, 0.1319], ["Si", 0.9986, 0.9981, 0.088], ["Si", 0.2515, 0.2465, 0.0879], ["Si", 0.996, 0.4995, 0.0886], ["Si", 0.2502, 0.7539, 0.0877], ["Si", 0.4883, 0.0054, 0.0873], ["Si", 0.7436, 0.2553, 0.0887], ["Si", 0.5006, 0.4967, 0.0885], ["Si", 0.7532, 0.7473, 0.0894], ["Ge", 0.1138, 0.3629, 0.0456], ["Si", 0.3695, 0.1306, 0.0383], ["Ge", 0.1206, 0.8739, 0.0407], ["Si", 0.3783, 0.6249, 0.0463], ["Ge", 0.6028, 0.356, 0.0402], ["Si", 0.8724, 0.1331, 0.0478], ["Ge", 0.6094, 0.8627, 0.0487], ["Si", 0.8773, 0.6268, 0.0434], ["Si", 0.9994, 0.233, 0.9997], ["Ge", 0.2131, 0.0275, 0.9922], ["Si", 0.0312, 0.714, 0.0009], ["Ge", 0.2396, 0.5017, 0.0066], ["Si", 0.5104, 0.203, 0.9837], ["Ge", 0.7545, 0.9827, 0.011], ["Si", 0.5113, 0.7273, 0.0004], ["Ge", 0.7229, 0.5112, 0.0053], ["O", 0.2902, 0.2153, 0.4898], ["Al", 0.2823, 0.1209, 0.5339], ["Al", 0.1834, 0.0263, 0.8879], ["O", 0.7214, 0.4335, 0.7935], ["Al", 0.5385, 0.026, 0.5505], ["O", 0.5099, 0.3777, 0.7656], ["O", 0.9018, 0.2356, 0.8037], ["O", 0.5245, 0.056, 0.8836], ["O", 0.0893, 0.1069, 0.7655], ["O", 0.4563, 0.7011, 0.632], ["O", 0.7534, 0.7072, 0.9235], ["O", 0.0967, 0.5202, 0.6973], ["O", 0.2493, 0.005, 0.7164], ["O", 0.4644, 0.3184, 0.856], ["Al", 0.9741, 0.6367, 0.8108], ["O", 0.6094, 0.0403, 0.7394], ["Ta", 0.7731, 0.2922, 0.9264], ["O", 0.5406, 0.2972, 0.6183], ["Ta", 0.6522, 0.1851, 0.6354], ["O", 0.9227, 0.4876, 0.4755], ["O", 0.9758, 0.9344, 0.463], ["O", 0.5878, 0.1966, 0.8028], ["Al", 0.4016, 0.1951, 0.6169], ["O", 0.4427, 0.9947, 0.7997], ["O", 0.8116, 0.2635, 0.4928], ["O", 0.2881, 0.5614, 0.4899], ["O", 0.8733, 0.8806, 0.9953], ["O", 0.3105, 0.1928, 0.7956], ["Al", 0.6475, 0.5825, 0.9206], ["O", 0.8916, 0.2699, 0.567], ["Al", 0.2395, 0.1456, 0.7447], ["O", 0.9313, 0.3803, 0.7441], ["O", 0.2384, 0.7282, 0.5867], ["O", 0.1278, 0.6406, 0.8308], ["O", 0.8482, 0.016, 0.534], ["O", 0.4845, 0.558, 0.8095], ["O", 0.8371, 0.1753, 0.8901], ["Al", 0.5594, 0.7371, 0.5876], ["Ta", 0.595, 0.4266, 0.8322], ["Al", 0.1604, 0.0715, 0.6039], ["O", 0.0307, 0.8676, 0.7328], ["Al", 0.1907, 0.8596, 0.727], ["O", 0.4341, 0.6492, 0.7231], ["Ta", 0.8519, 0.6401, 0.6298], ["O", 0.3989, 0.1653, 0.7179], ["O", 0.0829, 0.1416, 0.8652], ["Al", 0.0318, 0.2587, 0.7602], ["O", 0.5112, 0.0888, 0.6486], ["O", 0.0754, 0.3721, 0.625], ["O", 0.3678, 0.7432, 0.8494], ["O", 0.3006, 0.1331, 0.8717], ["O", 0.6402, 0.5902, 0.8612], ["Al", 0.2254, 0.7703, 0.8259], ["Al", 0.3796, 0.0288, 0.6814], ["Ta", 0.3955, 0.5128, 0.7543], ["O", 0.9057, 0.7608, 0.8301], ["O", 0.4727, 0.6267, 0.5571], ["O", 0.0994, 0.6421, 0.4527], ["O", 0.7415, 0.4686, 0.9476], ["O", 0.641, 0.6158, 0.4519], ["O", 0.1455, 0.8936, 0.854], ["Al", 0.9148, 0.3679, 0.6195], ["Al", 0.3522, 0.6042, 0.5966], ["O", 0.6664, 0.1298, 0.5717], ["O", 0.5714, 0.7923, 0.7849], ["O", 0.584, 0.8271, 0.8803], ["Ta", 0.3722, 0.3944, 0.9102], ["Al", 0.8701, 0.3879, 0.7974], ["O", 0.2511, 0.5107, 0.7815], ["O", 0.2324, 0.9803, 0.9383], ["O", 0.4926, 0.5098, 0.9127], ["O", 0.8936, 0.102, 0.7177], ["Ta", 0.5463, 0.2183, 0.7425], ["O", 0.0261, 0.0599, 0.6314], ["O", 0.249, 0.7949, 0.4932], ["O", 0.0844, 0.4046, 0.538], ["O", 0.1273, 0.1086, 0.4473], ["O", 0.4519, 0.8905, 0.7035], ["O", 0.5065, 0.0557, 0.9702], ["O", 0.9969, 0.7398, 0.9503], ["Ta", 0.2052, 0.4013, 0.6748], ["Ta", 0.5295, 0.7226, 0.8366], ["Ta", 0.5514, 0.9399, 0.9278], ["O", 0.4288, 0.2707, 0.9461], ["O", 0.4192, 0.1302, 0.5644], ["Al", 0.7498, 0.0154, 0.7149], ["O", 0.5557, 0.8865, 0.5732], ["O", 0.9661, 0.4853, 0.8263], ["O", 0.4723, 0.8072, 0.9582], ["Ta", 0.9056, 0.8737, 0.5102], ["O", 0.9293, 0.9353, 0.8966], ["O", 0.9152, 0.3002, 0.9633], ["O", 0.8701, 0.4861, 0.662], ["O", 0.812, 0.9, 0.7452], ["O", 0.293, 0.0738, 0.6361], ["Al", 0.9029, 0.1056, 0.6596], ["O", 0.7141, 0.6932, 0.6005], ["O", 0.1179, 0.3255, 0.8024], ["O", 0.2355, 0.7772, 0.679], ["O", 0.2722, 0.4587, 0.9522], ["O", 0.4947, 0.0084, 0.4962], ["Al", 0.2017, 0.2358, 0.8392], ["O", 0.2346, 0.3885, 0.8666], ["Al", 0.4005, 0.7479, 0.6817], ["O", 0.6546, 0.2212, 0.96], ["O", 0.6049, 0.6212, 0.9805], ["O", 0.1549, 0.2721, 0.7158], ["Al", 0.9477, 0.511, 0.7138], ["O", 0.3167, 0.4608, 0.5668], ["Ta", 0.9251, 0.4087, 0.5289], ["O", 0.6539, 0.1257, 0.4561], ["Al", 0.191, 0.8241, 0.5435], ["O", 0.2494, 0.8032, 0.7731], ["Al", 0.9302, 0.1375, 0.8463], ["O", 0.0095, 0.6975, 0.6238], ["O", 0.8778, 0.4965, 0.5804], ["Al", 0.1931, 0.3586, 0.5816], ["O", 0.9312, 0.6319, 0.7537], ["O", 0.7543, 0.0314, 0.6587], ["Al", 0.4041, 0.5136, 0.5221], ["Al", 0.8959, 0.7749, 0.7298], ["O", 0.5074, 0.4483, 0.4873], ["O", 0.2936, 0.3122, 0.6301], ["Al", 0.1466, 0.4735, 0.8245], ["O", 0.9284, 0.003, 0.8141], ["Al", 0.964, 0.0034, 0.7579], ["O", 0.7908, 0.7663, 0.4861], ["O", 0.8329, 0.7174, 0.6823], ["O", 0.253, 0.5568, 0.64], ["O", 0.1835, 0.2007, 0.5695], ["O", 0.0953, 0.1392, 0.9786], ["Ta", 0.4492, 0.1301, 0.8353], ["Al", 0.7973, 0.1635, 0.54], ["O", 0.135, 0.6153, 0.9931], ["O", 0.6511, 0.2468, 0.698], ["Al", 0.981, 0.8859, 0.8469], ["O", 0.2091, 0.9823, 0.5561], ["O", 0.7129, 0.9549, 0.9475], ["O", 0.0284, 0.8067, 0.5418], ["O", 0.6991, 0.3668, 0.8767], ["Ta", 0.8586, 0.8309, 0.9364], ["Al", 0.5125, 0.9168, 0.757], ["O", 0.83, 0.2446, 0.6421], ["O", 0.3525, 0.419, 0.7054], ["Al", 0.1641, 0.6919, 0.6365]]}, "definitions": "The barrier for holes is the channel's valence edge less the insulator's, and that for electrons is the insulator's conduction edge less the channel's. By our own rule, the glass's valence edge passes over one filled level for every 20 anions, which in oxides usually puts it 0.2 to 0.7 eV under the highest, and with nitrogen can put it further. Its conduction edge passes over up to as many empty levels that are spread over fewer than ten atoms.", "notes_on_the_results": {"why_null": "On silicon, melts by this potential put the conduction edges of Al₂O₃, AlN and ZrO₂ 0.9 to 1.7 eV below those from internal photoemission. Si₃Ge wasn't compared, but its faces are mostly silicon, so its barriers are left null too where the cations are mostly Al or mostly Zr."}, "run_times": ["r²SCAN and HSE06 on the channel's crystal in our DFT code (8 atoms): 120 s on 16 vCPUs (Intel Xeon).", "melt, quench and vibrations of the glass with PET-MAD, 6 runs (112 atoms): 2,034 to 2,178 s each on 4 vCPUs (AMD EPYC).", "r²SCAN relaxation of the glass in our DFT code, 6 runs (112 atoms): 104 to 454 s each on 16 vCPUs (AMD EPYC, Intel Xeon).", "levels of the glass in our DFT code, once with HSE06 and twice with dielectric-dependent PBE0, 6 runs (112 atoms): 170 to 621 s each on 16 vCPUs (AMD EPYC, Intel Xeon).", "melt and quench of the insulator on the channel with PET-MAD, 10 runs (233 atoms): 605 to 1,490 s each on 16 vCPUs (AMD EPYC, Intel Xeon).", "r²SCAN relaxation of the stack in our DFT code, 10 runs (233 atoms): 104 to 267 s each on 16 vCPUs (AMD EPYC, Intel Xeon)."]}